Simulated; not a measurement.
{"formula": "C9H8N2O6", "space_group": "P-1", "property": "band gap", "method": {"name": "HSE06, without phonons or spin–orbit coupling, but for the values that name the coupling", "program": "dft", "known_error": ""}, "notes": ["HSE06's band edges were sought on its k-mesh, at points where the ground state's bands lie at or near their edges, and where its own levels pointed to a narrower gap. So a place that symmetry doesn't fix is usually taken from those bands, and is only rough.", "Coordinates of k are in the reciprocal axes of the conventional cell."], "values": {"band_gap_eV": 2.99, "gap_type": "indirect", "valence_top_at": "zone-boundary point k = (0, 0.5, −0.5)", "conduction_bottom_at": "zone-boundary point k = (0, 0.5, 0)", "least_direct_gap_eV": 3.08, "least_direct_gap_at": "near k = (0.04, −0.51, 0.29)", "band_gap_with_spin_orbit_eV": 2.99}, "structure": {"cell": {"a": 7.06, "b": 7.401, "c": 10.313, "alpha": 106.83, "beta": 99.74, "gamma": 109.37}, "sites": [["C", "2i", 0.038, 0.0103, 0.2166], ["C", "2i", 0.0571, 0.8335, 0.2298], ["C", "2i", 0.0516, 0.2716, 0.6964], ["C", "2i", 0.11, 0.9291, 0.7276], ["C", "2i", 0.1941, 0.2063, 0.6404], ["C", "2i", 0.2246, 0.0368, 0.6568], ["C", "2i", 0.3205, 0.3277, 0.5707], ["C", "2i", 0.3471, 0.1683, 0.1444], ["C", "2i", 0.4263, 0.298, 0.0621], ["H", "2i", 0.0321, 0.4075, 0.6886], ["H", "2i", 0.0738, 0.2113, 0.1139], ["H", "2i", 0.2825, 0.7856, 0.7536], ["H", "2i", 0.3182, 0.361, 0.0256], ["H", "2i", 0.3386, 0.9891, 0.6154], ["H", "2i", 0.4233, 0.5761, 0.872], ["H", "2i", 0.4578, 0.2037, 0.9721], ["H", "2i", 0.4681, 0.6512, 0.5235], ["O", "2i", 0.1353, 0.7676, 0.7494], ["O", "2i", 0.1368, 0.716, 0.023], ["O", "2i", 0.2631, 0.6485, 0.201], ["O", "2i", 0.3144, 0.493, 0.5722], ["O", "2i", 0.4387, 0.2479, 0.511], ["O", "2i", 0.455, 0.0975, 0.2037], ["N", "2i", 0.1465, 0.1292, 0.1491], ["N", "2i", 0.1644, 0.7289, 0.147]], "relaxed_in": "r²SCAN+rVV10", "starting_structure": "a measured one from the Crystallography Open Database"}, "ground_state": {"method": "r²SCAN+rVV10", "program": "dft", "energy_above_hull_meV_per_atom": 308, "band_gap_eV": 2.11, "magnetic_order": "none"}, "notes_on_the_results": {"notes": ["Spin–orbit coupling doesn't change the gap in r²SCAN on this structure, and so is taken not to change HSE06's.", "The remaining notes are on the crystal's structure and ground state.", "Its volume ends 7% smaller than in the measured structure from which it began. The calculation leaves out thermal and zero-point expansion."]}, "run_times": {"this_property": ["HSE06 single point with band energies (50 atoms, 24 k-points, bands at 5 k-points): 24 s on 32 vCPUs (Intel Xeon).", "r²SCAN single point, 2 runs (50 atoms): 6 s (24 k-points) and 15 s (100 k-points) on 16 vCPUs (AMD EPYC).", "r²SCAN single point with band energies, 3 runs (50 atoms, 24 k-points): from 11 s (bands at 30 k-points) to 18 s (bands at 90 k-points) on 16 vCPUs, summing to 43 s.", "r²SCAN+SOC single point with band energies (50 atoms, 24 k-points, with a search for the band edges over many further k-points): 37 s on 16 vCPUs (Intel Xeon).", "Together these used 40 vCPU-minutes.", "Of these, the runs added for a study of the band edges with spin–orbit coupling (methods run: r²SCAN, r²SCAN+SOC) used 27 vCPU-minutes.", "A calculation may also rest on runs that weren't added for it."]}}